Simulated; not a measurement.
{"formula": "YGaSn", "space_group": "P3m1", "property": "relaxed structure and formation energy", "method": {"name": "r²SCAN", "program": "dft", "known_error": "On alloys and other crystals with few anions or none in our tests, it missed measured formation enthalpies by 0.05 eV per atom and volumes by 1.5% on average. Its competing phases and elements may have used any of our builds. Put on one zero, their energies agreed within 0.13 meV per atom in nine of ten, but about one magnetic run in fifty ended in another state."}, "notes": ["A learned potential took the relaxation's first steps, and DFT finished it. No distortion of lower symmetry was looked for, except any that an order of spins or orbitals brings, so the crystal may be unstable against one.", "The values with spin–orbit coupling rest on a further run, with no atom moved. All the others leave it out.", "The hull is built from a list of measured and predicted phases of these elements, in the same method. Most of those were relaxed by a learned potential and then loosely by DFT, which in a few left the potential's cell as it was.", "In our tests the cohesive energies of 22 transition metals missed by 0.4 eV per atom on average, and a compound carries its elements' errors in proportion.", "The states at the Fermi level are averaged over about 0.1 eV.", "The formation energy is relative to hcp Y (ferromagnetic in r²SCAN, unlike the real metal; the moments lower that metal by about 40 meV per Y atom), α-Ga and grey Sn.", "Our list of phases has no other structure of this formula, so none was compared.", "r²SCAN puts grey tin, the reference for Sn, about 0.1 eV per atom too far below white tin, the metal (against the real difference in Mehl et al., arXiv:2010.07168). So a metal's formation energy can be about 0.1 eV too high for each Sn atom, as our fit to measured intermetallics also finds, with a wide scatter. That changes its energy above the hull only where elemental Sn is a competing phase."], "structure": {"cell": {"a": 4.332, "c": 4.491}, "sites": [["Y", "1a", 0, 0, 0], ["Ga", "1b", "1/3", "2/3", 0.3404], ["Sn", "1c", "2/3", "1/3", 0.5623]], "relaxed_in": "r²SCAN", "before_relaxation": {"source": "a calculated one from the Alexandria database", "space_group": "P3m1", "cell": {"a": 4.391, "c": 4.415}, "sites": [["Y", "1a", 0, 0, 0], ["Ga", "1b", "1/3", "2/3", 0.3371], ["Sn", "1c", "2/3", "1/3", 0.5647]]}}, "values": {"formation_energy_eV_per_atom": -0.625, "energy_above_hull_meV_per_atom": 81, "cohesive_energy_eV_per_atom": 4.03, "band_gap_eV": 0.0, "states_at_fermi_level_per_eV_per_atom": 0.05, "unenhanced_sommerfeld_coefficient_mJ_per_K2_per_mol_of_atoms": 0.11, "density_g_per_cm3": 6.31, "volume_Å3_per_atom": 24.32, "magnetic_order": "none", "formation_energy_with_spin_orbit_eV_per_atom": -0.626, "band_gap_with_spin_orbit_eV": 0.0, "states_at_fermi_level_with_spin_orbit_per_eV_per_atom": 0.04, "dimensions_of_bonding": 3, "is_polar": true, "nearest_neighbours_Å": {"Ga–Sn": 2.69, "Y–Ga": 2.93}, "neighbours": {"Y": "3 Ga at 2.93 Å and 3 Sn at 3.18 Å [3 more Sn at 3.55 Å]", "Ga": "3 Sn at 2.69 Å and 3 Y at 2.93 Å", "Sn": "3 Ga at 2.69 Å and 3 Y at 3.18 Å [3 more Y at 3.55 Å]"}, "lowest_mixture_of_other_formulas": [{"formula": "YGa2", "space_group": "P6/mmm", "share_of_atoms": 0.5, "formation_energy_eV_per_atom": -0.773, "structure_is_from": "the Materials Project"}, {"formula": "YSn2", "space_group": "Cmcm", "share_of_atoms": 0.5, "formation_energy_eV_per_atom": -0.639, "structure_is_from": "the Materials Project"}], "energy_above_that_mixture_meV_per_atom": 81}, "notes_on_the_results": {"notes": ["No lower state came from starting with parallel spins.", "Its electrons could fill whole bands, but these overlap the next by at least 0.71 eV."]}, "run_times": {"relaxation_and_ground_state": ["The learned potential PET-MAD, first guess at the structure, which DFT may not use (3 atoms): 9 s on 4 vCPUs (AMD EPYC).", "r²SCAN single point, 4 runs (3 atoms): from 8 s (135 k-points, spin-polarised) to 12 s (486 k-points, spin-polarised, light settings) on 4 vCPUs (Intel Xeon), summing to 39 s.", "r²SCAN relaxation (3 atoms, 600 k-points, 5 steps): 12 s on 4 vCPUs (Intel Xeon).", "r²SCAN relaxation (3 atoms, 15×15×15 k-mesh, 5 steps): 26 s on 16 vCPUs (Intel Xeon).", "r²SCAN single point with band energies, 3 runs (3 atoms, 9×9×9 k-mesh): from 8 s (bands at 16 k-points) to 17 s (bands at 375 k-points) on 4 vCPUs (Intel Xeon), summing to 33 s.", "r²SCAN single point with band energies (3 atoms, 9×9×9 k-mesh, bands at 1,104 k-points): 11 s on 16 vCPUs (Intel Xeon).", "r²SCAN single point with density of states (3 atoms, 13×13×13 k-mesh): 21 s on 4 vCPUs (Intel Xeon).", "r²SCAN+SOC single point with density of states (3 atoms, 13×13×13 k-mesh): 20 s on 16 vCPUs (Intel Xeon).", "Together these used 23 vCPU-minutes."]}}